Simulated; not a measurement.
{"material": "amorphous La₀.₈Ti₀.₂O₁.₆ on GaN", "family": "amorphous insulators on GaN and silicon carbide", "design": {"channel": "GaN", "host": "La", "guest": "Ti", "share": 0.2, "nitrogen": 0}, "what": "one periodic stack of amorphous La₀.₈Ti₀.₂O₁.₆ and GaN(0001), with two interfaces", "formula": "Ga120La32Ti8H18N120O73", "method": "Quenched from the melt with the learned potential PET-MAD, and partly relaxed in r²SCAN with the channel's inner planes held. The barriers use this stack's line-up, HSE06 edges for the channel, and dielectric-dependent PBE0 edges for the vibrating glass. The channel is two mirrored halves, whose backs are capped with hydrogen and face each other across a gap.", "check_against_measurements": {"summary": "Barriers for holes were compared with 18 photoemission values from three groups, mostly of simple oxides on GaN. A change of insulator within one group's values was 0.63 eV off, against 1.03 eV for predicting no change, but among the metal oxides alone it was hardly better than predicting no change. Barriers for electrons failed the same check (1.6 eV off, no better than no change), and oxynitrides, the interface's own dipole and the other properties are unchecked.", "properties": {"barrier for holes": {"bar": "missed, with an error in a change of 0.63 eV, where 0.5 was allowed and predicting no change gives 1.03", "least_change_taken_as_resolved": "0.65 eV"}}, "failed": {"barrier for electrons": "an error in a change of 1.63 eV, against a bar of 0.50 and 1.60 for predicting no change"}}, "known_limit": "Against 12 measured cases on GaN and SiC, ten of this method's conduction edges were within about 0.8 eV, as often high as low. MgO's was about 3 eV too low, and that of an oxide of Al and Ti 1.5 eV too high. So a change in the barrier for electrons between insulators was no better than predicting none.", "caveats": ["By our own rule, a cell is partly crystallised if its cations' strongest Bragg peak is over half a perfect crystal's. Glassy ones have 0.15 to 0.4 of it, and some lie between.", "The hybrid's gaps of these glasses can miss those of real films by about 2 eV either way. Silica's is 9.9 eV against a measured 8.9 (Afanas'ev and Stesmans, 2000), and MgO's barriers on GaN are 2.3 eV for holes and 0.1 for electrons, against a measured 1.2 and 2.8 (Supardan and colleagues, 2019)."], "against_photoemission": "This very pair wasn't compared. In the check's La₂O₃ on GaN, the barrier for holes is 0.97 eV below one group's measured value. This design may miss by another amount.", "quench_ps": 13.8, "partly_crystallised": false, "strongest_bragg_peak_of_the_cations": 0.269, "barriers_ev": {"electrons": 1.854, "holes": 0.447}, "r2scan_gap_at_one_k_point_ev": 2.297, "largest_force_left_ev_angstrom": 0.471, "structure_from_learned_potential": {"lattice_angstrom": [[9.567, 5.524, 0.0], [-9.567, 5.524, 0.0], [0.0, 0.0, 48.251]], "sites_fractional": [["Ga", 0.9945, 0.4921, 0.5824], ["Ga", 0.1734, 0.8463, 0.5821], ["Ga", 0.998, 0.9961, 0.5721], ["Ga", 0.1629, 0.3251, 0.5829], ["Ga", 0.3307, 0.6663, 0.584], ["Ga", 0.3347, 0.1672, 0.5715], ["Ga", 0.4955, 0.5019, 0.5821], ["Ga", 0.6687, 0.8296, 0.5842], ["Ga", 0.5063, 0.0035, 0.5827], ["Ga", 0.6604, 0.3325, 0.5831], ["Ga", 0.8379, 0.6645, 0.5835], ["Ga", 0.8353, 0.1668, 0.58], ["N", 0.1632, 0.6695, 0.5704], ["N", 0.3408, 0.0029, 0.5667], ["N", 0.1656, 0.1633, 0.5659], ["N", 0.3265, 0.4976, 0.569], ["N", 0.5019, 0.8324, 0.5701], ["N", 0.4986, 0.3374, 0.5675], ["N", 0.6693, 0.6653, 0.5693], ["N", 0.8307, 0.9959, 0.5676], ["N", 0.6685, 0.1696, 0.5683], ["N", 0.8297, 0.4958, 0.5689], ["N", 0.0014, 0.8311, 0.5675], ["N", 0.003, 0.3319, 0.5678], ["Ga", 0.1663, 0.6661, 0.5289], ["Ga", 0.3344, 0.9975, 0.5262], ["Ga", 0.1664, 0.1686, 0.525], ["Ga", 0.3325, 0.5003, 0.5284], ["Ga", 0.5001, 0.8325, 0.5288], ["Ga", 0.5036, 0.3373, 0.5266], ["Ga", 0.6676, 0.6671, 0.5286], ["Ga", 0.8297, 0.999, 0.5265], ["Ga", 0.6663, 0.1673, 0.5279], ["Ga", 0.8331, 0.4993, 0.5283], ["Ga", 0.9998, 0.8297, 0.5266], ["Ga", 0.0008, 0.334, 0.5276], ["N", 0.0, 0.5, 0.5144], ["N", 0.1667, 0.8333, 0.5144], ["N", 0.0, 0.0, 0.5144], ["N", 0.1667, 0.3333, 0.5144], ["N", 0.3333, 0.6667, 0.5144], ["N", 0.3333, 0.1667, 0.5144], ["N", 0.5, 0.5, 0.5144], ["N", 0.6667, 0.8333, 0.5144], ["N", 0.5, 0.0, 0.5144], ["N", 0.6667, 0.3333, 0.5144], ["N", 0.8333, 0.6667, 0.5144], ["N", 0.8333, 0.1667, 0.5144], ["Ga", 0.0, 0.5, 0.4738], ["Ga", 0.1667, 0.8333, 0.4738], ["Ga", 0.0, 0.0, 0.4738], ["Ga", 0.1667, 0.3333, 0.4738], ["Ga", 0.3333, 0.6667, 0.4738], ["Ga", 0.3333, 0.1667, 0.4738], ["Ga", 0.5, 0.5, 0.4738], ["Ga", 0.6667, 0.8333, 0.4738], ["Ga", 0.5, 0.0, 0.4738], ["Ga", 0.6667, 0.3333, 0.4738], ["Ga", 0.8333, 0.6667, 0.4738], ["Ga", 0.8333, 0.1667, 0.4738], ["N", 0.1667, 0.6667, 0.4606], ["N", 0.3333, 1.0, 0.4606], ["N", 0.1667, 0.1667, 0.4606], ["N", 0.3333, 0.5, 0.4606], ["N", 0.5, 0.8333, 0.4606], ["N", 0.5, 0.3333, 0.4606], ["N", 0.6667, 0.6667, 0.4606], ["N", 0.8333, 1.0, 0.4606], ["N", 0.6667, 0.1667, 0.4606], ["N", 0.8333, 0.5, 0.4606], ["N", 0.0, 0.8333, 0.4606], ["N", 1.0, 0.3333, 0.4606], ["Ga", 0.1667, 0.6667, 0.42], ["Ga", 0.3333, 1.0, 0.42], ["Ga", 0.1667, 0.1667, 0.42], ["Ga", 0.3333, 0.5, 0.42], ["Ga", 0.5, 0.8333, 0.42], ["Ga", 0.5, 0.3333, 0.42], ["Ga", 0.6667, 0.6667, 0.42], ["Ga", 0.8333, 1.0, 0.42], ["Ga", 0.6667, 0.1667, 0.42], ["Ga", 0.8333, 0.5, 0.42], ["Ga", 0.0, 0.8333, 0.42], ["Ga", 1.0, 0.3333, 0.42], ["N", 0.0, 0.5, 0.4068], ["N", 0.1667, 0.8333, 0.4068], ["N", 0.0, 0.0, 0.4068], ["N", 0.1667, 0.3333, 0.4068], ["N", 0.3333, 0.6667, 0.4068], ["N", 0.3333, 0.1667, 0.4068], ["N", 0.5, 0.5, 0.4068], ["N", 0.6667, 0.8333, 0.4068], ["N", 0.5, 0.0, 0.4068], ["N", 0.6667, 0.3333, 0.4068], ["N", 0.8333, 0.6667, 0.4068], ["N", 0.8333, 0.1667, 0.4068], ["Ga", 0.0, 0.5, 0.3662], ["Ga", 0.1667, 0.8333, 0.3662], ["Ga", 0.0, 0.0, 0.3662], ["Ga", 0.1667, 0.3333, 0.3662], ["Ga", 0.3333, 0.6667, 0.3662], ["Ga", 0.3333, 0.1667, 0.3662], ["Ga", 0.5, 0.5, 0.3662], ["Ga", 0.6667, 0.8333, 0.3662], ["Ga", 0.5, 0.0, 0.3662], ["Ga", 0.6667, 0.3333, 0.3662], ["Ga", 0.8333, 0.6667, 0.3662], ["Ga", 0.8333, 0.1667, 0.3662], ["N", 0.1667, 0.6667, 0.3529], ["N", 0.3333, 1.0, 0.3529], ["N", 0.1667, 0.1667, 0.3529], ["N", 0.3333, 0.5, 0.3529], ["N", 0.5, 0.8333, 0.3529], ["N", 0.5, 0.3333, 0.3529], ["N", 0.6667, 0.6667, 0.3529], ["N", 0.8333, 1.0, 0.3529], ["N", 0.6667, 0.1667, 0.3529], ["N", 0.8333, 0.5, 0.3529], ["N", 0.0, 0.8333, 0.3529], ["N", 1.0, 0.3333, 0.3529], ["H", 0.3333, 1.0, 0.3318], ["H", 0.1667, 0.1667, 0.3318], ["H", 0.3333, 0.5, 0.3318], ["H", 0.5, 0.8333, 0.3318], ["H", 0.6667, 0.6667, 0.3318], ["H", 0.6667, 0.1667, 0.3318], ["H", 0.8333, 0.5, 0.3318], ["H", 0.0, 0.8333, 0.3318], ["H", 1.0, 0.3333, 0.3318], ["Ga", 0.9994, 0.5016, 0.9995], ["Ga", 0.1696, 0.8319, 0.001], ["Ga", 0.9864, 0.986, 0.0001], ["Ga", 0.1667, 0.3257, 0.9976], ["Ga", 0.3278, 0.661, 0.9983], ["Ga", 0.3338, 0.1644, 0.9989], ["Ga", 0.5084, 0.5079, 0.9973], ["Ga", 0.6595, 0.8344, 0.0044], ["Ga", 0.4994, 0.9961, 0.0016], ["Ga", 0.6652, 0.3285, 0.9968], ["Ga", 0.8366, 0.6612, 0.0013], ["Ga", 0.8335, 0.1673, 0.0078], ["N", 0.1657, 0.6634, 0.0138], ["N", 0.3344, 0.0008, 0.0135], ["N", 0.1611, 0.1565, 0.0113], ["N", 0.3339, 0.495, 0.0112], ["N", 0.49, 0.8271, 0.0147], ["N", 0.5006, 0.3348, 0.011], ["N", 0.6724, 0.6702, 0.0136], ["N", 0.8303, 0.9997, 0.0153], ["N", 0.6658, 0.166, 0.0139], ["N", 0.8282, 0.4914, 0.013], ["N", 0.0005, 0.8292, 0.014], ["N", 0.0034, 0.3343, 0.0123], ["Ga", 0.1673, 0.6665, 0.0539], ["Ga", 0.3329, 0.0003, 0.054], ["Ga", 0.1665, 0.1655, 0.0529], ["Ga", 0.3341, 0.4998, 0.0526], ["Ga", 0.4973, 0.832, 0.0547], ["Ga", 0.5004, 0.3341, 0.0526], ["Ga", 0.6671, 0.6657, 0.0542], ["Ga", 0.8337, 0.999, 0.0557], ["Ga", 0.6649, 0.1673, 0.0548], ["Ga", 0.8324, 0.4982, 0.0536], ["Ga", 0.0003, 0.8327, 0.0542], ["Ga", 0.0032, 0.3361, 0.0542], ["N", 0.0, 0.5, 0.0671], ["N", 0.1667, 0.8333, 0.0671], ["N", 0.0, 0.0, 0.0671], ["N", 0.1667, 0.3333, 0.0671], ["N", 0.3333, 0.6667, 0.0671], ["N", 0.3333, 0.1667, 0.0671], ["N", 0.5, 0.5, 0.0671], ["N", 0.6667, 0.8333, 0.0671], ["N", 0.5, 0.0, 0.0671], ["N", 0.6667, 0.3333, 0.0671], ["N", 0.8333, 0.6667, 0.0671], ["N", 0.8333, 0.1667, 0.0671], ["Ga", 0.0, 0.5, 0.1077], ["Ga", 0.1667, 0.8333, 0.1077], ["Ga", 0.0, 0.0, 0.1077], ["Ga", 0.1667, 0.3333, 0.1077], ["Ga", 0.3333, 0.6667, 0.1077], ["Ga", 0.3333, 0.1667, 0.1077], ["Ga", 0.5, 0.5, 0.1077], ["Ga", 0.6667, 0.8333, 0.1077], ["Ga", 0.5, 0.0, 0.1077], ["Ga", 0.6667, 0.3333, 0.1077], ["Ga", 0.8333, 0.6667, 0.1077], ["Ga", 0.8333, 0.1667, 0.1077], ["N", 0.1667, 0.6667, 0.1209], ["N", 0.3333, 1.0, 0.1209], ["N", 0.1667, 0.1667, 0.1209], ["N", 0.3333, 0.5, 0.1209], ["N", 0.5, 0.8333, 0.1209], ["N", 0.5, 0.3333, 0.1209], ["N", 0.6667, 0.6667, 0.1209], ["N", 0.8333, 1.0, 0.1209], ["N", 0.6667, 0.1667, 0.1209], ["N", 0.8333, 0.5, 0.1209], ["N", 0.0, 0.8333, 0.1209], ["N", 1.0, 0.3333, 0.1209], ["Ga", 0.1667, 0.6667, 0.1615], ["Ga", 0.3333, 1.0, 0.1615], ["Ga", 0.1667, 0.1667, 0.1615], ["Ga", 0.3333, 0.5, 0.1615], ["Ga", 0.5, 0.8333, 0.1615], ["Ga", 0.5, 0.3333, 0.1615], ["Ga", 0.6667, 0.6667, 0.1615], ["Ga", 0.8333, 1.0, 0.1615], ["Ga", 0.6667, 0.1667, 0.1615], ["Ga", 0.8333, 0.5, 0.1615], ["Ga", 0.0, 0.8333, 0.1615], ["Ga", 1.0, 0.3333, 0.1615], ["N", 0.0, 0.5, 0.1747], ["N", 0.1667, 0.8333, 0.1747], ["N", 0.0, 0.0, 0.1747], ["N", 0.1667, 0.3333, 0.1747], ["N", 0.3333, 0.6667, 0.1747], ["N", 0.3333, 0.1667, 0.1747], ["N", 0.5, 0.5, 0.1747], ["N", 0.6667, 0.8333, 0.1747], ["N", 0.5, 0.0, 0.1747], ["N", 0.6667, 0.3333, 0.1747], ["N", 0.8333, 0.6667, 0.1747], ["N", 0.8333, 0.1667, 0.1747], ["Ga", 0.0, 0.5, 0.2153], ["Ga", 0.1667, 0.8333, 0.2153], ["Ga", 0.0, 0.0, 0.2153], ["Ga", 0.1667, 0.3333, 0.2153], ["Ga", 0.3333, 0.6667, 0.2153], ["Ga", 0.3333, 0.1667, 0.2153], ["Ga", 0.5, 0.5, 0.2153], ["Ga", 0.6667, 0.8333, 0.2153], ["Ga", 0.5, 0.0, 0.2153], ["Ga", 0.6667, 0.3333, 0.2153], ["Ga", 0.8333, 0.6667, 0.2153], ["Ga", 0.8333, 0.1667, 0.2153], ["N", 0.1667, 0.6667, 0.2286], ["N", 0.3333, 1.0, 0.2286], ["N", 0.1667, 0.1667, 0.2286], ["N", 0.3333, 0.5, 0.2286], ["N", 0.5, 0.8333, 0.2286], ["N", 0.5, 0.3333, 0.2286], ["N", 0.6667, 0.6667, 0.2286], ["N", 0.8333, 1.0, 0.2286], ["N", 0.6667, 0.1667, 0.2286], ["N", 0.8333, 0.5, 0.2286], ["N", 0.0, 0.8333, 0.2286], ["N", 1.0, 0.3333, 0.2286], ["H", 0.3333, 1.0, 0.2497], ["H", 0.1667, 0.1667, 0.2497], ["H", 0.3333, 0.5, 0.2497], ["H", 0.5, 0.8333, 0.2497], ["H", 0.6667, 0.6667, 0.2497], ["H", 0.6667, 0.1667, 0.2497], ["H", 0.8333, 0.5, 0.2497], ["H", 0.0, 0.8333, 0.2497], ["H", 1.0, 0.3333, 0.2497], ["O", 0.5403, 0.2516, 0.9104], ["O", 0.4006, 0.7807, 0.8716], ["O", 0.5076, 0.0209, 0.6205], ["Ti", 0.4855, 0.1332, 0.9428], ["O", 0.0077, 0.6952, 0.6821], ["O", 0.8196, 0.5535, 0.8056], ["O", 0.0171, 0.603, 0.9123], ["La", 0.7787, 0.2778, 0.6444], ["O", 0.3204, 0.2329, 0.7339], ["O", 0.0951, 0.3611, 0.7905], ["O", 0.9688, 0.0408, 0.889], ["O", 0.5184, 0.3409, 0.7924], ["La", 0.7278, 0.3784, 0.7698], ["O", 0.6931, 0.7666, 0.9177], ["O", 0.0158, 0.8429, 0.9205], ["O", 0.8681, 0.6755, 0.6209], ["O", 0.3183, 0.6681, 0.6222], ["O", 0.6215, 0.3165, 0.6205], ["O", 0.6893, 0.8306, 0.6226], ["La", 0.6244, 0.4585, 0.8421], ["O", 0.9191, 0.9382, 0.9638], ["La", 0.8657, 0.7732, 0.884], ["La", 0.1901, 0.1758, 0.857], ["O", 0.9793, 0.4672, 0.6205], ["O", 0.4242, 0.9291, 0.8223], ["La", 0.4338, 0.8385, 0.7753], ["La", 0.3452, 0.3822, 0.774], ["O", 0.1634, 0.5285, 0.8576], ["O", 0.9479, 0.6784, 0.8506], ["La", 0.6012, 0.8481, 0.8386], ["La", 0.3296, 0.0301, 0.7212], ["O", 0.7442, 0.3396, 0.8601], ["Ti", 0.3392, 0.5961, 0.8705], ["O", 0.0868, 0.8533, 0.8088], ["La", 0.7888, 0.3997, 0.9082], ["O", 0.8847, 0.1009, 0.7409], ["La", 0.3819, 0.1208, 0.6443], ["O", 0.4978, 0.6539, 0.6719], ["La", 0.2837, 0.4532, 0.6493], ["O", 0.2067, 0.1861, 0.8057], ["O", 0.5651, 0.561, 0.9604], ["Ti", 0.1453, 0.5138, 0.7704], ["La", 0.8916, 0.1128, 0.7894], ["O", 0.2578, 0.2602, 0.9018], ["La", 0.0109, 0.5042, 0.7076], ["O", 0.3053, 0.9544, 0.7656], ["La", 0.7393, 0.7541, 0.7393], ["O", 0.9557, 0.2007, 0.8453], ["O", 0.1483, 0.6389, 0.7976], ["La", 0.3732, 0.6345, 0.7156], ["O", 0.6503, 0.2918, 0.9588], ["O", 0.5522, 0.8593, 0.7309], ["O", 0.1472, 0.2967, 0.9597], ["La", 0.346, 0.0926, 0.8053], ["O", 0.4828, 0.5056, 0.6196], ["O", 0.1975, 0.5812, 0.6766], ["O", 0.7889, 0.3322, 0.6919], ["La", 0.1141, 0.0828, 0.9336], ["La", 0.4768, 0.4352, 0.9187], ["La", 0.1298, 0.4617, 0.9322], ["O", 0.7378, 0.0538, 0.6689], ["O", 0.5181, 0.5469, 0.7347], ["La", 0.0572, 0.7466, 0.7633], ["O", 0.3155, 0.6526, 0.9602], ["O", 0.8387, 0.8369, 0.6837], ["O", 0.9224, 0.2792, 0.9038], ["O", 0.0575, 0.2537, 0.6758], ["La", 0.1903, 0.771, 0.8443], ["O", 0.1682, 0.4171, 0.7335], ["Ti", 0.7403, 0.7605, 0.952], ["O", 0.1979, 0.9028, 0.6186], ["La", 0.6983, 0.0954, 0.7136], ["O", 0.5121, 0.004, 0.9637], ["O", 0.5682, 0.1939, 0.7349], ["O", 0.3549, 0.5646, 0.9075], ["O", 0.786, 0.5756, 0.7335], ["Ti", 0.0189, 0.7064, 0.9428], ["La", 0.4892, 0.0913, 0.872], ["Ti", 0.8777, 0.1362, 0.8792], ["O", 0.1402, 0.0164, 0.6749], ["O", 0.8447, 0.1512, 0.6171], ["La", 0.0991, 0.1913, 0.717], ["O", 0.6622, 0.9199, 0.7944], ["La", 0.6727, 0.6275, 0.6468], ["O", 0.3494, 0.5993, 0.772], ["Ti", 0.0067, 0.8551, 0.6909], ["O", 0.8458, 0.6623, 0.9616], ["O", 0.8593, 0.793, 0.7797], ["Ti", 0.8971, 0.7454, 0.8155], ["La", 0.1103, 0.6839, 0.6402], ["O", 0.7979, 0.2523, 0.7972], ["O", 0.4254, 0.9892, 0.9153], ["O", 0.1549, 0.2652, 0.6187], ["La", 0.5631, 0.3872, 0.7112], ["O", 0.4403, 0.0171, 0.679], ["O", 0.3451, 0.157, 0.959], ["La", 0.9417, 0.0657, 0.6468], ["O", 0.1677, 0.8259, 0.9628], ["O", 0.9974, 0.5193, 0.9618], ["La", 0.9441, 0.4121, 0.8311], ["O", 0.9704, 0.4861, 0.7561], ["O", 0.2414, 0.9933, 0.8585], ["La", 0.5254, 0.8656, 0.6504], ["O", 0.6897, 0.0237, 0.8737], ["O", 0.7937, 0.7986, 0.8377], ["O", 0.642, 0.8373, 0.9664], ["O", 0.4457, 0.3299, 0.6714], ["O", 0.6837, 0.5315, 0.8906], ["O", 0.0534, 0.9042, 0.7273], ["La", 0.4759, 0.8168, 0.931], ["O", 0.2145, 0.7, 0.7373], ["O", 0.438, 0.2533, 0.8495], ["O", 0.4676, 0.5844, 0.8484]]}, "structure_after_r2scan": {"lattice_angstrom": [[9.567, 5.524, 0.0], [-9.567, 5.524, 0.0], [0.0, 0.0, 48.251]], "sites_fractional": [["Ga", 0.9957, 0.4934, 0.5826], ["Ga", 0.1743, 0.8476, 0.5823], ["Ga", 0.9989, 0.9968, 0.5731], ["Ga", 0.1663, 0.3283, 0.5836], ["Ga", 0.3339, 0.6681, 0.5843], ["Ga", 0.335, 0.168, 0.5725], ["Ga", 0.4989, 0.5041, 0.5829], ["Ga", 0.6705, 0.831, 0.5843], ["Ga", 0.5074, 0.0045, 0.5826], ["Ga", 0.6622, 0.3331, 0.5834], ["Ga", 0.8383, 0.6648, 0.5832], ["Ga", 0.8377, 0.1683, 0.5807], ["N", 0.1652, 0.6707, 0.5705], ["N", 0.3418, 0.0043, 0.5667], ["N", 0.1661, 0.1647, 0.5662], ["N", 0.3298, 0.4994, 0.5692], ["N", 0.5037, 0.8338, 0.5698], ["N", 0.4997, 0.338, 0.5678], ["N", 0.6709, 0.6669, 0.569], ["N", 0.8323, 0.9976, 0.5676], ["N", 0.671, 0.1707, 0.5683], ["N", 0.8308, 0.4962, 0.5686], ["N", 0.0026, 0.8324, 0.5673], ["N", 0.0055, 0.3336, 0.568], ["Ga", 0.1665, 0.6663, 0.5293], ["Ga", 0.3347, 0.998, 0.5265], ["Ga", 0.1664, 0.1686, 0.5256], ["Ga", 0.3328, 0.5005, 0.5288], ["Ga", 0.5003, 0.8327, 0.5291], ["Ga", 0.5035, 0.3374, 0.5271], ["Ga", 0.6676, 0.6672, 0.5288], ["Ga", 0.83, 0.9992, 0.527], ["Ga", 0.6668, 0.1676, 0.5283], ["Ga", 0.8331, 0.4993, 0.5285], ["Ga", 0.9998, 0.8302, 0.5269], ["Ga", 0.0012, 0.3342, 0.5281], ["N", 0.0, 0.5, 0.5144], ["N", 0.1667, 0.8333, 0.5144], ["N", 0.0, 0.0, 0.5144], ["N", 0.1667, 0.3333, 0.5144], ["N", 0.3333, 0.6667, 0.5144], ["N", 0.3333, 0.1667, 0.5144], ["N", 0.5, 0.5, 0.5144], ["N", 0.6667, 0.8333, 0.5144], ["N", 0.5, 0.0, 0.5144], ["N", 0.6667, 0.3333, 0.5144], ["N", 0.8333, 0.6667, 0.5144], ["N", 0.8333, 0.1667, 0.5144], ["Ga", 0.0, 0.5, 0.4738], ["Ga", 0.1667, 0.8333, 0.4738], ["Ga", 0.0, 0.0, 0.4738], ["Ga", 0.1667, 0.3333, 0.4738], ["Ga", 0.3333, 0.6667, 0.4738], ["Ga", 0.3333, 0.1667, 0.4738], ["Ga", 0.5, 0.5, 0.4738], ["Ga", 0.6667, 0.8333, 0.4738], ["Ga", 0.5, 0.0, 0.4738], ["Ga", 0.6667, 0.3333, 0.4738], ["Ga", 0.8333, 0.6667, 0.4738], ["Ga", 0.8333, 0.1667, 0.4738], ["N", 0.1667, 0.6667, 0.4606], ["N", 0.3333, 1.0, 0.4606], ["N", 0.1667, 0.1667, 0.4606], ["N", 0.3333, 0.5, 0.4606], ["N", 0.5, 0.8333, 0.4606], ["N", 0.5, 0.3333, 0.4606], ["N", 0.6667, 0.6667, 0.4606], ["N", 0.8333, 1.0, 0.4606], ["N", 0.6667, 0.1667, 0.4606], ["N", 0.8333, 0.5, 0.4606], ["N", 0.0, 0.8333, 0.4606], ["N", 1.0, 0.3333, 0.4606], ["Ga", 0.1667, 0.6667, 0.42], ["Ga", 0.3333, 1.0, 0.42], ["Ga", 0.1667, 0.1667, 0.42], ["Ga", 0.3333, 0.5, 0.42], ["Ga", 0.5, 0.8333, 0.42], ["Ga", 0.5, 0.3333, 0.42], ["Ga", 0.6667, 0.6667, 0.42], ["Ga", 0.8333, 1.0, 0.42], ["Ga", 0.6667, 0.1667, 0.42], ["Ga", 0.8333, 0.5, 0.42], ["Ga", 0.0, 0.8333, 0.42], ["Ga", 1.0, 0.3333, 0.42], ["N", 0.0, 0.5, 0.4068], ["N", 0.1667, 0.8333, 0.4068], ["N", 0.0, 0.0, 0.4068], ["N", 0.1667, 0.3333, 0.4068], ["N", 0.3333, 0.6667, 0.4068], ["N", 0.3333, 0.1667, 0.4068], ["N", 0.5, 0.5, 0.4068], ["N", 0.6667, 0.8333, 0.4068], ["N", 0.5, 0.0, 0.4068], ["N", 0.6667, 0.3333, 0.4068], ["N", 0.8333, 0.6667, 0.4068], ["N", 0.8333, 0.1667, 0.4068], ["Ga", 0.0, 0.5, 0.3662], ["Ga", 0.1667, 0.8333, 0.3662], ["Ga", 0.0, 0.0, 0.3662], ["Ga", 0.1667, 0.3333, 0.3662], ["Ga", 0.3333, 0.6667, 0.3662], ["Ga", 0.3333, 0.1667, 0.3662], ["Ga", 0.5, 0.5, 0.3662], ["Ga", 0.6667, 0.8333, 0.3662], ["Ga", 0.5, 0.0, 0.3662], ["Ga", 0.6667, 0.3333, 0.3662], ["Ga", 0.8333, 0.6667, 0.3662], ["Ga", 0.8333, 0.1667, 0.3662], ["N", 0.1667, 0.6667, 0.3529], ["N", 0.3333, 1.0, 0.3529], ["N", 0.1667, 0.1667, 0.3529], ["N", 0.3333, 0.5, 0.3529], ["N", 0.5, 0.8333, 0.3529], ["N", 0.5, 0.3333, 0.3529], ["N", 0.6667, 0.6667, 0.3529], ["N", 0.8333, 1.0, 0.3529], ["N", 0.6667, 0.1667, 0.3529], ["N", 0.8333, 0.5, 0.3529], ["N", 0.0, 0.8333, 0.3529], ["N", 1.0, 0.3333, 0.3529], ["H", 0.3333, 1.0, 0.3318], ["H", 0.1667, 0.1667, 0.3318], ["H", 0.3333, 0.5, 0.3318], ["H", 0.5, 0.8333, 0.3318], ["H", 0.6667, 0.6667, 0.3318], ["H", 0.6667, 0.1667, 0.3318], ["H", 0.8333, 0.5, 0.3318], ["H", 0.0, 0.8333, 0.3318], ["H", 1.0, 0.3333, 0.3318], ["Ga", 0.9975, 0.5041, 0.9988], ["Ga", 0.1691, 0.8337, 0.001], ["Ga", 0.9922, 0.9969, 0.0008], ["Ga", 0.167, 0.3308, 0.9978], ["Ga", 0.3293, 0.664, 0.9979], ["Ga", 0.3347, 0.1644, 0.9991], ["Ga", 0.4999, 0.5006, 0.9974], ["Ga", 0.6615, 0.8318, 0.0027], ["Ga", 0.5001, 0.9974, 0.0014], ["Ga", 0.6645, 0.3292, 0.997], ["Ga", 0.8281, 0.6627, 0.0017], ["Ga", 0.8319, 0.166, 0.0067], ["N", 0.1648, 0.6646, 0.0136], ["N", 0.3342, 0.0003, 0.0138], ["N", 0.1653, 0.1632, 0.012], ["N", 0.3314, 0.4974, 0.012], ["N", 0.4939, 0.8286, 0.014], ["N", 0.5001, 0.3324, 0.0119], ["N", 0.6641, 0.6652, 0.0141], ["N", 0.8294, 0.9993, 0.0155], ["N", 0.6661, 0.1672, 0.0142], ["N", 0.8277, 0.4949, 0.0128], ["N", 0.9983, 0.8322, 0.0134], ["N", 0.0006, 0.3357, 0.012], ["Ga", 0.1672, 0.6665, 0.0535], ["Ga", 0.333, 0.0003, 0.0539], ["Ga", 0.1673, 0.1667, 0.053], ["Ga", 0.334, 0.5003, 0.0526], ["Ga", 0.498, 0.832, 0.054], ["Ga", 0.5004, 0.3339, 0.0526], ["Ga", 0.6658, 0.6655, 0.054], ["Ga", 0.8329, 0.9987, 0.0554], ["Ga", 0.6651, 0.1674, 0.0545], ["Ga", 0.8322, 0.4985, 0.0533], ["Ga", 0.0, 0.8329, 0.0537], ["Ga", 0.0025, 0.336, 0.0537], ["N", 0.0, 0.5, 0.0671], ["N", 0.1667, 0.8333, 0.0671], ["N", 0.0, 0.0, 0.0671], ["N", 0.1667, 0.3333, 0.0671], ["N", 0.3333, 0.6667, 0.0671], ["N", 0.3333, 0.1667, 0.0671], ["N", 0.5, 0.5, 0.0671], ["N", 0.6667, 0.8333, 0.0671], ["N", 0.5, 0.0, 0.0671], ["N", 0.6667, 0.3333, 0.0671], ["N", 0.8333, 0.6667, 0.0671], ["N", 0.8333, 0.1667, 0.0671], ["Ga", 0.0, 0.5, 0.1077], ["Ga", 0.1667, 0.8333, 0.1077], ["Ga", 0.0, 0.0, 0.1077], ["Ga", 0.1667, 0.3333, 0.1077], ["Ga", 0.3333, 0.6667, 0.1077], ["Ga", 0.3333, 0.1667, 0.1077], ["Ga", 0.5, 0.5, 0.1077], ["Ga", 0.6667, 0.8333, 0.1077], ["Ga", 0.5, 0.0, 0.1077], ["Ga", 0.6667, 0.3333, 0.1077], ["Ga", 0.8333, 0.6667, 0.1077], ["Ga", 0.8333, 0.1667, 0.1077], ["N", 0.1667, 0.6667, 0.1209], ["N", 0.3333, 1.0, 0.1209], ["N", 0.1667, 0.1667, 0.1209], ["N", 0.3333, 0.5, 0.1209], ["N", 0.5, 0.8333, 0.1209], ["N", 0.5, 0.3333, 0.1209], ["N", 0.6667, 0.6667, 0.1209], ["N", 0.8333, 1.0, 0.1209], ["N", 0.6667, 0.1667, 0.1209], ["N", 0.8333, 0.5, 0.1209], ["N", 0.0, 0.8333, 0.1209], ["N", 1.0, 0.3333, 0.1209], ["Ga", 0.1667, 0.6667, 0.1615], ["Ga", 0.3333, 1.0, 0.1615], ["Ga", 0.1667, 0.1667, 0.1615], ["Ga", 0.3333, 0.5, 0.1615], ["Ga", 0.5, 0.8333, 0.1615], ["Ga", 0.5, 0.3333, 0.1615], ["Ga", 0.6667, 0.6667, 0.1615], ["Ga", 0.8333, 1.0, 0.1615], ["Ga", 0.6667, 0.1667, 0.1615], ["Ga", 0.8333, 0.5, 0.1615], ["Ga", 0.0, 0.8333, 0.1615], ["Ga", 1.0, 0.3333, 0.1615], ["N", 0.0, 0.5, 0.1747], ["N", 0.1667, 0.8333, 0.1747], ["N", 0.0, 0.0, 0.1747], ["N", 0.1667, 0.3333, 0.1747], ["N", 0.3333, 0.6667, 0.1747], ["N", 0.3333, 0.1667, 0.1747], ["N", 0.5, 0.5, 0.1747], ["N", 0.6667, 0.8333, 0.1747], ["N", 0.5, 0.0, 0.1747], ["N", 0.6667, 0.3333, 0.1747], ["N", 0.8333, 0.6667, 0.1747], ["N", 0.8333, 0.1667, 0.1747], ["Ga", 0.0, 0.5, 0.2153], ["Ga", 0.1667, 0.8333, 0.2153], ["Ga", 0.0, 0.0, 0.2153], ["Ga", 0.1667, 0.3333, 0.2153], ["Ga", 0.3333, 0.6667, 0.2153], ["Ga", 0.3333, 0.1667, 0.2153], ["Ga", 0.5, 0.5, 0.2153], ["Ga", 0.6667, 0.8333, 0.2153], ["Ga", 0.5, 0.0, 0.2153], ["Ga", 0.6667, 0.3333, 0.2153], ["Ga", 0.8333, 0.6667, 0.2153], ["Ga", 0.8333, 0.1667, 0.2153], ["N", 0.1667, 0.6667, 0.2286], ["N", 0.3333, 1.0, 0.2286], ["N", 0.1667, 0.1667, 0.2286], ["N", 0.3333, 0.5, 0.2286], ["N", 0.5, 0.8333, 0.2286], ["N", 0.5, 0.3333, 0.2286], ["N", 0.6667, 0.6667, 0.2286], ["N", 0.8333, 1.0, 0.2286], ["N", 0.6667, 0.1667, 0.2286], ["N", 0.8333, 0.5, 0.2286], ["N", 0.0, 0.8333, 0.2286], ["N", 1.0, 0.3333, 0.2286], ["H", 0.3333, 1.0, 0.2497], ["H", 0.1667, 0.1667, 0.2497], ["H", 0.3333, 0.5, 0.2497], ["H", 0.5, 0.8333, 0.2497], ["H", 0.6667, 0.6667, 0.2497], ["H", 0.6667, 0.1667, 0.2497], ["H", 0.8333, 0.5, 0.2497], ["H", 0.0, 0.8333, 0.2497], ["H", 1.0, 0.3333, 0.2497], ["O", 0.5345, 0.2661, 0.9121], ["O", 0.426, 0.8019, 0.8649], ["O", 0.5098, 0.0219, 0.62], ["Ti", 0.4887, 0.1394, 0.9424], ["O", 0.0224, 0.7116, 0.6804], ["O", 0.8109, 0.5238, 0.8128], ["O", 0.011, 0.635, 0.9117], ["La", 0.7824, 0.28, 0.6454], ["O", 0.334, 0.2457, 0.7374], ["O", 0.1193, 0.408, 0.797], ["O", 0.9766, 0.0563, 0.8918], ["O", 0.5311, 0.3752, 0.7931], ["La", 0.7472, 0.4096, 0.7709], ["O", 0.7144, 0.7889, 0.9147], ["O", 0.9855, 0.8529, 0.9288], ["O", 0.8689, 0.6777, 0.6202], ["O", 0.327, 0.6727, 0.6223], ["O", 0.6236, 0.3167, 0.6206], ["O", 0.6941, 0.8367, 0.6222], ["La", 0.6198, 0.4626, 0.8446], ["O", 0.9453, 0.9933, 0.9641], ["La", 0.9229, 0.7809, 0.8839], ["La", 0.1834, 0.1765, 0.8579], ["O", 0.9807, 0.4708, 0.6204], ["O", 0.4326, 0.9954, 0.8247], ["La", 0.4696, 0.8775, 0.7816], ["La", 0.3647, 0.4216, 0.7735], ["O", 0.1741, 0.5514, 0.858], ["O", 0.9761, 0.6663, 0.8488], ["La", 0.6521, 0.8608, 0.8459], ["La", 0.3605, 0.0224, 0.7211], ["O", 0.7323, 0.328, 0.8641], ["Ti", 0.3507, 0.6158, 0.869], ["O", 0.0827, 0.8664, 0.8098], ["La", 0.7857, 0.4054, 0.9126], ["O", 0.9048, 0.1125, 0.744], ["La", 0.3875, 0.1311, 0.6444], ["O", 0.5124, 0.6716, 0.6741], ["La", 0.3003, 0.46, 0.6518], ["O", 0.1847, 0.1948, 0.805], ["O", 0.5256, 0.5203, 0.9603], ["Ti", 0.1651, 0.5444, 0.7736], ["La", 0.9293, 0.1516, 0.7931], ["O", 0.2572, 0.3012, 0.9016], ["La", 0.0202, 0.5322, 0.709], ["O", 0.3328, 0.9784, 0.7671], ["La", 0.7581, 0.753, 0.7376], ["O", 0.9502, 0.2003, 0.8474], ["O", 0.203, 0.7007, 0.7962], ["La", 0.3846, 0.6674, 0.7174], ["O", 0.6582, 0.2927, 0.9594], ["O", 0.5456, 0.9001, 0.7332], ["O", 0.1506, 0.3135, 0.96], ["La", 0.3553, 0.1344, 0.8014], ["O", 0.4956, 0.5164, 0.6201], ["O", 0.2074, 0.5897, 0.6773], ["O", 0.8165, 0.3428, 0.6914], ["La", 0.1361, 0.1187, 0.9329], ["La", 0.4928, 0.4695, 0.9162], ["La", 0.1496, 0.4801, 0.9311], ["O", 0.7532, 0.063, 0.6703], ["O", 0.53, 0.5642, 0.736], ["La", 0.0921, 0.7884, 0.7639], ["O", 0.3233, 0.6642, 0.9602], ["O", 0.8604, 0.8562, 0.6809], ["O", 0.9373, 0.3051, 0.9056], ["O", 0.0825, 0.2603, 0.6778], ["La", 0.2158, 0.8029, 0.8428], ["O", 0.184, 0.4426, 0.7385], ["Ti", 0.8042, 0.8157, 0.9465], ["O", 0.199, 0.905, 0.6184], ["La", 0.7271, 0.1191, 0.7157], ["O", 0.5192, 0.0095, 0.9641], ["O", 0.5887, 0.2119, 0.7353], ["O", 0.3686, 0.6055, 0.9068], ["O", 0.7892, 0.5761, 0.7254], ["Ti", 0.0147, 0.7101, 0.9455], ["La", 0.5122, 0.1081, 0.8707], ["Ti", 0.8869, 0.1528, 0.883], ["O", 0.1636, 0.0291, 0.6748], ["O", 0.8535, 0.1568, 0.6176], ["La", 0.1176, 0.2014, 0.7203], ["O", 0.6909, 0.9431, 0.8033], ["La", 0.6868, 0.6421, 0.6479], ["O", 0.3718, 0.638, 0.7709], ["Ti", 0.0249, 0.8712, 0.6903], ["O", 0.8363, 0.6714, 0.9628], ["O", 0.8497, 0.729, 0.7787], ["Ti", 0.9023, 0.7241, 0.8163], ["La", 0.1239, 0.6857, 0.6401], ["O", 0.8225, 0.2823, 0.7956], ["O", 0.4474, 0.0036, 0.915], ["O", 0.1695, 0.274, 0.6193], ["La", 0.5575, 0.3889, 0.7119], ["O", 0.469, 0.0453, 0.6776], ["O", 0.3418, 0.1493, 0.9601], ["La", 0.9599, 0.0817, 0.6485], ["O", 0.171, 0.8301, 0.963], ["O", 0.9937, 0.5286, 0.9609], ["La", 0.9403, 0.4239, 0.8361], ["O", 0.9991, 0.5345, 0.7589], ["O", 0.1826, 0.9723, 0.8677], ["La", 0.5413, 0.8799, 0.651], ["O", 0.6995, 0.0359, 0.8806], ["O", 0.7979, 0.7639, 0.84], ["O", 0.6675, 0.8403, 0.9649], ["O", 0.4451, 0.3425, 0.6708], ["O", 0.711, 0.5491, 0.8915], ["O", 0.0505, 0.9175, 0.7273], ["La", 0.5024, 0.8345, 0.9314], ["O", 0.2288, 0.7543, 0.7288], ["O", 0.4248, 0.2474, 0.849], ["O", 0.4818, 0.5873, 0.8517]]}, "definitions": "The barrier for holes is the channel's valence edge less the insulator's, and that for electrons is the insulator's conduction edge less the channel's. By our own rule, the glass's valence edge passes over one filled level for every 20 anions, which in oxides usually puts it 0.2 to 0.7 eV under the highest, and with nitrogen can put it further. Its conduction edge passes over up to as many empty levels that are spread over fewer than ten atoms.", "run_times": ["r²SCAN and HSE06 on the channel's crystal (4 atoms): 11 s on 16 vCPUs (Intel Xeon).", "melt, quench and vibrations of the glass with PET-MAD, 6 runs (91 atoms): 893 to 1,368 s each on 4 vCPUs (AMD EPYC, Intel Xeon).", "r²SCAN relaxation of the glass in the DFT code, 6 runs (91 atoms): 183 to 804 s each on 16 vCPUs (AMD EPYC, Intel Xeon).", "levels of the glass in the DFT code, once with HSE06 and twice with dielectric-dependent PBE0, 6 runs (91 atoms): 216 to 385 s each on 16 vCPUs (AMD EPYC).", "melt and quench of the insulator on the channel with PET-MAD, 10 runs (281 atoms): 567 to 2,138 s each on 16 vCPUs (AMD EPYC, Intel Xeon).", "r²SCAN relaxation of the stack in the DFT code, 10 runs (371 atoms): 647 to 1,999 s each on 16 vCPUs (AMD EPYC, Intel Xeon)."]}